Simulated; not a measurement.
{"formula": "FeTa3(PO4)6", "space_group": "R3", "property": "band gap", "method": {"name": "HSE06, without phonons or spin–orbit coupling, but for the values that name the coupling", "program": "dft", "known_error": "In our tests on 44 magnetic insulators of 3d metals, HSE06 missed the measured gap, mostly an edge of absorption, by 0.7 eV on average, and was usually too wide."}, "notes": ["The least direct gap is taken within one spin.", "HSE06's band edges were sought on its k-mesh, at points where the ground state's bands lie at or near their edges, and where its own levels pointed to a narrower gap. So a place that symmetry doesn't fix is usually taken from those bands, and is only rough.", "Excitations within a partly filled d shell can absorb light far below this gap.", "That is with the moments along c, and is only an estimate, since a magnet's band edges may be other states in the two methods.", "Coordinates of k are in the reciprocal axes of the conventional cell.", "The remaining notes are on the crystal's structure and ground state.", "r²SCAN+U can choose the wrong magnetic order, or give one to a crystal that really has none."], "caution": "The crystal's structure or ground state is in some doubt; see the notes after the results.", "values": {"band_gap_eV": 4.57, "gap_type": "between opposite spins", "valence_top_at": "near k = (0.07, 0, 0.67)", "conduction_bottom_at": "zone-boundary point k = (0, 0, 1.5)", "least_direct_gap_eV": 4.6, "least_direct_gap_at": "near k = (0, 0.16, 0.25)", "band_gap_with_spin_orbit_eV": 4.56, "sizes_of_the_largest_moments_within_atomic_spheres_μB": {"Fe": 4.14}}, "structure": {"cell": {"a": 8.631, "c": 22.273}, "sites": [["Fe", "3a", 0, 0, 0.001], ["Ta", "3a", 0, 0, 0.2174], ["Ta", "3a", 0, 0, 0.5004], ["Ta", "3a", 0, 0, 0.7157], ["P", "9b", 0.0029, 0.2803, 0.1065], ["P", "9b", 0.0039, 0.717, 0.6092], ["O", "9b", 0.0119, 0.8229, 0.5525], ["O", "9b", 0.0169, 0.824, 0.2669], ["O", "9b", 0.0473, 0.2086, 0.7636], ["O", "9b", 0.0537, 0.21, 0.0534], ["O", "9b", 0.1512, 0.4749, 0.1185], ["O", "9b", 0.1756, 0.7179, 0.6171], ["O", "9b", 0.1614, 0.4717, 0.8309], ["O", "9b", 0.1753, 0.711, 0.3296]], "relaxed_in": "r²SCAN+U (U = 2.5 eV on Fe)", "starting_structure": "a guess, made by putting other elements into another crystal's structure, and relaxing or resizing it with learned potentials"}, "ground_state": {"method": "r²SCAN+U", "program": "dft", "energy_above_hull_meV_per_atom": 0, "band_gap_eV": 3.37, "band_gap_with_spin_orbit_eV": 3.35, "magnetic_order": "ferromagnetic", "kind_of_order_is_decided_in_this_method": false}, "notes_on_the_results": {"notes": ["The valence top is in the majority spin, and the conduction bottom in the other.", "At their nearest, the two edges' k-points lie 0.24 Å⁻¹ apart.", "The gap with spin–orbit coupling is HSE06's, less the 0.01 eV that the coupling takes from the gap in r²SCAN+U on this structure.", "The remaining notes are on the crystal's structure and ground state.", "The magnetic order is undecided, since the lowest states are too close to rank with confidence. The spins lie 8.6 Å or more apart and hardly couple, so they would be paramagnetic at all but the lowest temperatures."]}, "run_times": {"this_property": ["HSE06 single point with band energies (34 atoms, 16 k-points, bands at 4 k-points, spin-polarised): 2.0 min on 16 vCPUs (AMD EPYC)."]}}